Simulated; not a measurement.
{"formula": "CaAu7In2Si2", "space_group": "C2/m", "property": "orbital make-up of the electronic states", "method": {"name": "r²SCAN, with Löwdin's projections of the states", "program": "our DFT code", "known_error": "In our tests on 61 crystals, our DFT code and VASP agreed within 0.05 eV on a centre and 1 point on a share nine times in ten, but another choice of orbitals often changes a share by 10 to 60% of itself, and typically moves a centre by 0.1 eV, or by 0.3 for an early metal's d and 0.7 for a metal's p."}, "notes": ["Our DFT code projects the states on free atoms' orbitals, made orthogonal by Löwdin's method, and our own script averages over energy, so counts and shares are approximate.", "A shell's centre is the mean energy of the middle 80% of its filled states, over all its element's atoms, and its marks are the means around their 10% and 90% points. Its count includes its share of the bonds, so a formally empty shell has one too.", "Energies are from the Fermi level, and states are counted down to −12 eV, or −17 for In 5s, In 5p and Si 3p. A shell may have gaps between its marks, so its centre is a mean and needn't be a level. Weight in a distant band can pull a mark far out, and the centre too.", "Densities of states are of both spins, and are converged to about 5%, except beside narrow peaks and in dips. Those at the Fermi level are averaged over about 0.1 eV, so beside a steep edge they take in its tail.", "The rest of the states lies in shells that aren't named, such as most elements' outer s, or in no orbital, as between the atoms. Most metals' empty p shells aren't projected on, so their neighbours' counts and shares take in part of that weight.", "The empty d shell of Ca is projected on for the shares, and not for the counts.", "The d shell of Ca is wide enough to take in part of the neighbours' states, so its weight at the Fermi level can be too high.", "These states are calculated without spin–orbit coupling, which would split Au 5d and In 5p."], "values": {"filled_shells": {"Au 5d": {"electrons_per_atom": 9.7, "centre_eV": -5.01, "lower_mark_eV": -6.7, "upper_mark_eV": -3.5}, "In 5s": {"electrons_per_atom": 1.5, "centre_eV": -5.18, "lower_mark_eV": -8.1, "upper_mark_eV": -1.2}, "In 5p": {"electrons_per_atom": 2.0, "centre_eV": -3.5, "lower_mark_eV": -7.6, "upper_mark_eV": -0.4}, "Si 3p": {"electrons_per_atom": 3.2, "centre_eV": -4.53, "lower_mark_eV": -7.8, "upper_mark_eV": -1.1}}, "states_at_the_fermi_level_per_eV_per_atom": 0.35, "mean_states_per_eV_per_atom_in_ranges_from_the_fermi_level": {"−1.5 to 0 eV": 0.28, "−0.3 to 0 eV": 0.32, "0 to 0.3 eV": 0.38, "0 to 1.5 eV": 0.35}, "shares_at_the_fermi_level_percent": {"In 5p": 27, "Au 5d": 12, "Si 3p": 12, "Ca 3d": 9, "In 5s": 6, "the rest": 35}, "states_at_the_fermi_level_per_eV_per_atom_of_its_element": {"Ca 3d": 0.38, "Au 5d": 0.073, "In 5s": 0.12, "In 5p": 0.56, "Si 3p": 0.24}}, "structure": {"cell": {"a": 6.723, "b": 7.018, "c": 11.064, "beta": 101.95}, "sites": [["Ca", "2a", 0, 0, 0], ["Au", "2b", 0, 0.5, 0], ["Au", "4i", 0.3693, 0, 0.5843], ["Au", "8j", 0.1053, 0.2955, 0.7974], ["In", "4i", 0.1387, 0, 0.3579], ["Si", "4i", 0.2763, 0, 0.7886]], "relaxed_in": "r²SCAN", "starting_structure": "a calculated one from the Alexandria database"}, "ground_state": {"method": "r²SCAN", "program": "our DFT code", "energy_above_hull_meV_per_atom": 95, "magnetic_order": "none"}, "notes_on_the_results": {"notes": ["Within 1.5 eV of the Fermi level the density of states, per eV and atom and averaged over about 0.1 eV, is highest (0.43) at +0.65 eV. Within 1.5 eV of the Fermi level it is lowest (0.18) at −0.65 eV."]}, "run_times": {"this_property": ["Our DFT code, r²SCAN single point with density of states, 2 runs (12 atoms, 256 k-points, 1,176-point k-mesh for the density of states): 26 to 31 s each on 16 vCPUs (AMD EPYC).", "Of these, the runs added for the analysis of the shells (methods run: r²SCAN) used 8.3 vCPU-minutes.", "Of these, the runs added for the analysis of the Fermi level (methods run: r²SCAN) used 6.9 vCPU-minutes.", "A calculation may also rest on runs that weren't added for it."]}}